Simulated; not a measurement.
{"reaction": "SeHPh → SeH + Ph", "what": "Loss of Ph from hydrido(phenyl)selenium as a radical, in the gas", "ligands": {"Ph": "phenyl"}, "about": "Each species is calculated as one uncharged molecule in vacuum, in its lowest form found, whatever its form in a real solid, liquid or vapour. Molecules are chosen to fill series, and some have never been made.", "series": ["Loss of Ph from MHPh as a radical, in the gas", "Loss of X from SeHX as a radical, in the gas", "Loss of Ph from SePhZ as a radical, in the gas"], "method": {"program": "The DFT code, in Gaussian basis sets, with all electrons and scalar relativity (X2C).", "structures": "Shapes, conformers and spins were searched with the learned potential OrbMol-v2. The lowest few of each spin were then relaxed in PBE0-D3(BJ), which also gave the harmonic vibrations. That used x2c-TZVPPall on C and H, and the energies' basis on other atoms.", "energies": "Single points on those structures, each with a search for lower electronic states, in x2c-TZVPPall (quadruple zeta from K on) with added diffuse functions, and with no counterpoise correction. Open shells are unrestricted, and so is a singlet where that lowers it. Each species has the spin that is lowest in ωB97M-V, which is the main method. ωB97M(2) is a double hybrid.", "CCSD(T)": "On restricted Hartree–Fock orbitals, in x2c-TZVPPall, plus MP2's change on going to x2c-QZVPPall with added diffuse functions. Hf to Hg instead have cc-pwCVTZ-PP and cc-pwCVQZ-PP, with core potentials. The valence is correlated, with any shells just under it, and the rest is frozen. It isn't extrapolated to a complete basis.", "thermal_terms": "An ideal gas at 1 bar, of rigid rotors with PBE0-D3(BJ)'s unscaled harmonic vibrations. The entropy of modes under about 100 cm⁻¹ is damped by Grimme's formula. Only one conformer counts, so entropies and free energies of floppy molecules are rough. All the methods share these terms, and the spin–orbit shift.", "charges_and_bond_orders": "Intrinsic charges and spin populations come from the DFT code's own form of intrinsic atomic orbitals, and bond orders are Wiberg–Mayer indices in similar orbitals.", "spin_orbit_coupling": "Only degenerate radicals' first-order lowering is counted, from their PBE0 orbitals, or for a free atom from the DFT code's built-in PBE atom."}, "check_against_measurements": "This reaction counts as unchecked, as the check had too few cases like it. On 36 measured main-group bond enthalpies (nearly all to H, halogens or alkyls, and none of them to Ga or In), ωB97M-V is off by a mean of 10 kJ/mol (3.1%), and passes the marks that were set beforehand.", "check_of_the_search": "Of 139 random reactions that were searched again, with 2.5 times the effort and other random starts, 0 of 263 species and 2 of 32 saddles came out over 4 kJ/mol lower. The largest fall in a barrier was 41 kJ/mol (13%). The reaction enthalpies moved by a mean of 0.1 kJ/mol (0.04%). That leaves out 1 whose repeat hadn't ended.", "products_less_reactants": {"enthalpy_at_298_K_kJ_per_mol": {"ωB97M-V": 308.9, "PBE0-D3(BJ)": 310.2, "r²SCAN-D4": 296.1, "ωB97M(2)": 319.9, "CCSD(T)": 312.5}, "agreement": "The 5 values agree on its sign. They span 24 kJ/mol, or 8% of ωB97M-V's.", "its_parts_kJ_per_mol": {"ωB97M-V electronic energy": 329.7, "spin–orbit shift": -10.6, "PBE0-D3(BJ) zero-point energy": -13.0, "heating to 298 K": 2.8}, "PBE0-D3(BJ)_entropy_at_298_K_J_per_mol_K": 146, "ωB97M-V_Gibbs_energy_at_1_bar_kJ_per_mol": {"298 K": 265, "500 K": 235, "700 K": 205}, "D3(BJ)_dispersion's_part_of_PBE0's_value_kJ_per_mol": 9.8}, "the_broken_bond_in_PBE0-D3(BJ)": {"ligand": "Ph", "distances_Å": {"Se–C": 1.904}, "bond_order": 1.04, "relaxed_force_constant_N_per_m": 291, "ligand's_intrinsic_charge_e": -0.12, "ligand's_Bader_charge_e": -0.15, "electronic_energy_to_part_the_unrelaxed_fragments_kJ_per_mol": 338, "their_relaxation_afterwards_kJ_per_mol": {"the rest": 0, "the ligand": -8}}, "ceilings_on_the_rate": {"method": "A rough ceiling, as no path was searched: the equilibrium constant, times the rate at which the two products would rejoin if every collision of hard spheres 5 Å across did so, and at most kT/h. A barrier to rejoining, a change of spin or the need to line up makes the real rate lower, perhaps by powers of ten. It's the forward rate alone, in the high-pressure limit, so a small molecule at a reactor's pressure can be far slower, and a surface far faster. The rates aren't checked against measurements, and an error of 10 kJ/mol changes one 8-fold at 300 °C. The methods share their entropies, whose error can be tenfold too, and isn't in the spread.", "200 °C": {"log10_of_the_rate_per_s": {"ωB97M-V": -16.6, "PBE0-D3(BJ)": -16.8, "r²SCAN-D4": -15.2, "ωB97M(2)": -17.8, "CCSD(T)": -17.0}, "spread_across_methods_in_powers_of_ten": 2.6, "in_ωB97M-V": {"set_by": "the products' parting", "ΔH_kJ_per_mol": 308, "log10_of_the_prefactor_of_exp(−ΔH/RT)_per_s": 17.4}}, "300 °C": {"log10_of_the_rate_per_s": {"ωB97M-V": -10.7, "PBE0-D3(BJ)": -10.8, "r²SCAN-D4": -9.5, "ωB97M(2)": -11.7, "CCSD(T)": -11.0}, "spread_across_methods_in_powers_of_ten": 2.2, "in_ωB97M-V": {"set_by": "the products' parting", "ΔH_kJ_per_mol": 308, "log10_of_the_prefactor_of_exp(−ΔH/RT)_per_s": 17.4}}, "400 °C": {"log10_of_the_rate_per_s": {"ωB97M-V": -6.5, "PBE0-D3(BJ)": -6.6, "r²SCAN-D4": -5.5, "ωB97M(2)": -7.4, "CCSD(T)": -6.8}, "spread_across_methods_in_powers_of_ten": 1.8, "in_ωB97M-V": {"set_by": "the products' parting", "ΔH_kJ_per_mol": 307, "log10_of_the_prefactor_of_exp(−ΔH/RT)_per_s": 17.3}}}, "species": [{"species": "SeHPh", "name": "hydrido(phenyl)selenium", "formula": "C6H6Se", "spin": "singlet", "starts_relaxed": {"by the learned potential": 24, "by DFT, until clearly higher": 2}, "in_PBE0-D3(BJ)": {"bonds_to_the_centre": [{"ligand": "H", "count": 1, "distances_Å": {"Se–H": 1.464}, "bond_order": 0.98, "relaxed_force_constant_N_per_m": 349, "ligand's_intrinsic_charge_e": 0.07}, {"ligand": "Ph", "count": 1, "distances_Å": {"Se–C": 1.904}, "bond_order": 1.04, "relaxed_force_constant_N_per_m": 291, "ligand's_intrinsic_charge_e": -0.12}], "angles_degrees": {"C–Se–H": [95]}, "centre's_charge_e": {"intrinsic": 0.05, "Bader": 0.25}, "dipole_moment_D": 0.93, "highest_filled_level_eV": -6.25, "orbital_gap_eV": 5.75, "zero_point_energy_kJ_per_mol": 258.1, "entropy_at_298_K_J_per_mol_K": 347, "strongest_harmonic_infrared_bands_[cm⁻¹,km/mol]": [[712, 29], [753, 42], [1112, 22], [1520, 32], [1651, 38]], "atoms_Å": "Se 0.000 0.000 0.000; H -1.446 -0.076 0.214; C -1.352 0.863 -2.415; C -1.382 1.349 -3.713; C -0.204 1.635 -4.385; C 1.011 1.432 -3.748; C 1.051 0.949 -2.451; C -0.133 0.663 -1.780; H -2.280 0.640 -1.901; H -2.338 1.502 -4.200; H -0.233 2.013 -5.399; H 1.939 1.652 -4.263; H 2.007 0.796 -1.962"}}, {"species": "SeH", "name": "selenium monohydride", "formula": "HSe", "spin": "doublet", "⟨S²⟩_in_ωB97M-V": 0.753, "starts_relaxed": {"by the learned potential": 8, "by DFT, until clearly higher": 1}, "in_PBE0-D3(BJ)": {"bonds_to_the_centre": [{"ligand": "H", "count": 1, "distances_Å": {"Se–H": 1.468}, "bond_order": 0.99, "relaxed_force_constant_N_per_m": 346, "ligand's_intrinsic_charge_e": 0.09}], "centre's_charge_e": {"intrinsic": -0.09, "Bader": 0.09}, "centre's_intrinsic_spin_population": 1.02, "dipole_moment_D": 0.48, "highest_filled_level_eV": -6.99, "orbital_gap_eV": 2.6, "zero_point_energy_kJ_per_mol": 14.5, "entropy_at_298_K_J_per_mol_K": 205, "strongest_harmonic_infrared_bands_[cm⁻¹,km/mol]": [[2429, 10]], "atoms_Å": "Se 0.000 0.000 0.000; H -0.220 0.365 1.405"}}, {"species": "Ph", "name": "phenyl radical", "formula": "C6H5", "smiles": "[c]1ccccc1", "spin": "doublet", "⟨S²⟩_in_ωB97M-V": 0.759}], "run_times": ["search over shapes, conformers and spins, with the learned potential OrbMol-v2, 3 runs (2 to 13 atoms): 12 to 54 s each on 4 vCPUs (AMD EPYC).", "PBE0-D3(BJ) relaxations and vibrations, in the DFT code (13 atoms): 138 s on 8 vCPUs (AMD EPYC).", "single points in four functionals, with PBE0's charges and bond orders, in the DFT code (13 atoms): 90 s on 8 vCPUs (AMD EPYC).", "PBE0-D3(BJ) relaxations and vibrations, in the DFT code, 2 runs (2 to 11 atoms): 8 to 28 s each on 4 vCPUs (AMD EPYC).", "single points in four functionals, with PBE0's charges and bond orders, in the DFT code, 2 runs (2 to 11 atoms): 10 to 41 s each on 4 vCPUs (AMD EPYC).", "CCSD(T) in a triple-zeta basis, and MP2 in a quadruple-zeta one, in the DFT code, 2 runs (11 to 13 atoms): 76 to 84 s each on 16 vCPUs (AMD EPYC).", "CCSD(T) in a triple-zeta basis, and MP2 in a quadruple-zeta one, in the DFT code (2 atoms): 4 s on 4 vCPUs (AMD EPYC).", "PBE0-D3(BJ) single points of the two unrelaxed fragments, in the DFT code (2 atoms): 5 s on 4 vCPUs (AMD EPYC)."]}